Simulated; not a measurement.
{"formula": "Nb3Te2Se4", "space_group": "P3m1", "property": "electric field gradients and quadrupole couplings", "method": {"name": "r²SCAN+rVV10", "program": "dft", "known_error": "In our tests on 74 crystals, none a known magnet or with a U, 83 quadrupole couplings lay typically 10% from the measured ones, but small ones can be far off, and in four salts with nearly degenerate d orbitals Fe's Mössbauer splittings were mostly 1.6 to 3 times too large."}, "notes": ["The gradients are for atoms at rest. Vzz is the tensor's principal value of largest size. A coupling is the size of eQVzz/h, for the isotope's tabulated quadrupole moment Q (Stone, IAEA, INDC(NDS)-0833, 2021). A site's number counts its element's sites in the structure's order.", "Spin–orbit coupling is left out, which can move the gradients at and beside Te. In our tests it moved some heavy elements' by next to nothing, and Bi's in Bi₂Se₃ by over half.", "The gradients are those of the magnetic state, whose order, uneven filling of the orbitals or slight distortion can give a site a gradient or an asymmetry that the structure's symmetry forbids. Where it makes a site's atoms differ, the largest is given. An NQR line leaves out the hyperfine field of that order, which would split it.", "The remaining notes are on the crystal's structure and ground state.", "r²SCAN+rVV10 can give a metal moments that are too large, or that the real one lacks, and can choose the wrong order."], "caution": "The crystal's structure or ground state is in some doubt; see the notes after the results.", "values": {"sites": {"Nb1": {"Vzz_1e21_V_per_m2": -7.52, "asymmetry": 0.0, "Vzz_axis": "along c", "isotope": "93Nb", "quadrupole_coupling_size_MHz": 58.2, "highest_NQR_line_MHz": 9.7}, "Nb2": {"Vzz_1e21_V_per_m2": -7.96, "asymmetry": 0.0, "Vzz_axis": "along c", "isotope": "93Nb", "quadrupole_coupling_size_MHz": 61.6, "highest_NQR_line_MHz": 10.3}, "Nb3": {"Vzz_1e21_V_per_m2": -7.83, "asymmetry": 0.0, "Vzz_axis": "along c", "isotope": "93Nb", "quadrupole_coupling_size_MHz": 60.6, "highest_NQR_line_MHz": 10.1}, "Te1": {"Vzz_1e21_V_per_m2": -14.4, "asymmetry": 0.0}, "Te2": {"Vzz_1e21_V_per_m2": -13.3, "asymmetry": 0.0}, "Se1": {"Vzz_1e21_V_per_m2": -7.17, "asymmetry": 0.0}, "Se2": {"Vzz_1e21_V_per_m2": -6.63, "asymmetry": 0.0}, "Se3": {"Vzz_1e21_V_per_m2": -7.63, "asymmetry": 0.0}, "Se4": {"Vzz_1e21_V_per_m2": -7.22, "asymmetry": 0.0}}}, "structure": {"cell": {"a": 3.537, "c": 20.664}, "sites": [["Nb", "1a", 0, 0, 0], ["Nb", "1a", 0, 0, 0.3591], ["Nb", "1b", "1/3", "2/3", 0.6706], ["Te", "1b", "1/3", "2/3", 0.0915], ["Te", "1b", "1/3", "2/3", 0.9087], ["Se", "1a", 0, 0, 0.591], ["Se", "1a", 0, 0, 0.7504], ["Se", "1b", "1/3", "2/3", 0.2792], ["Se", "1b", "1/3", "2/3", 0.4388]], "relaxed_in": "r²SCAN+rVV10", "starting_structure": "a calculated one from the Alexandria database"}, "ground_state": {"method": "r²SCAN+rVV10", "program": "dft", "energy_above_hull_meV_per_atom": 47, "magnetic_order": "antiferromagnetic", "kind_of_order_is_decided_in_this_method": false}, "notes_on_the_results": {"notes": ["By Löwdin's projections, Nb1's d orbitals hold 4.35 electrons, and dxy + dx²−y² − (dxz + dyz)/2 − dz² is −0.10, with z along the axis of Vzz; Nb2's d orbitals hold 4.03 electrons, and dxy + dx²−y² − (dxz + dyz)/2 − dz² is −0.03, with z along the axis of Vzz; Nb3's d orbitals hold 4.03 electrons, and dxy + dx²−y² − (dxz + dyz)/2 − dz² is −0.03, with z along the axis of Vzz. These counts move charge from anions to cations, so they compare only between sites with like neighbours, and to about 0.03 electron. A positive imbalance makes Vzz more positive, but uneven p orbitals, which aren't counted, often outweigh it.", "At Te1, Te2, Se1, Se2, Se3 and Se4, a coarser mesh of k-points may change the gradient by up to a quarter, or by 0.04 × 10²¹ V/m² where it is small.", "The remaining notes are on the crystal's structure and ground state.", "The magnetic order is undecided, since the lowest states are too close to rank with confidence."]}, "run_times": {"this_property": ["r²SCAN+rVV10 single point with electric field gradients, 2 runs (18 atoms, spin-polarised): 94 s (225 k-points) and 2.7 min (576 k-points) on 16 vCPUs.", "r²SCAN+rVV10 single point (18 atoms, 225 k-points, spin-polarised): 96 s on 16 vCPUs (AMD EPYC).", "Together these used 94 vCPU-minutes."]}}